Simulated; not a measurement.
{"formula": "AcBiCd2O6", "space_group": "R3", "property": "band gap", "method": {"name": "HSE06, without phonons or spin–orbit coupling, but for the values that name the coupling", "program": "dft", "known_error": "In our tests on 31 oxides and halides of Zn, Cd, Ga, In, Ge, Sn or Sb, HSE06's gap was nearly always narrower than the measured one, by 0.55 eV on average."}, "notes": ["The change that spin–orbit coupling makes to the gap is from HSE06 made self-consistent with it.", "Coordinates of k are in the reciprocal axes of the conventional cell."], "structure": {"cell": {"a": 5.847, "c": 15.443}, "sites": [["Bi", "3a", 0, 0, 0], ["Cd", "3a", 0, 0, 0.213], ["Cd", "3a", 0, 0, 0.7042], ["Ac", "3a", 0, 0, 0.4843], ["O", "9b", 0.0286, 0.3368, 0.6008], ["O", "9b", 0.0717, 0.6905, 0.7577]], "relaxed_in": "r²SCAN", "starting_structure": "a calculated one from the Alexandria database"}, "values": {"band_gap_eV": 2.17, "gap_type": "indirect", "valence_top_at": "zone-boundary point k = (0.5, 0, 0.5)", "conduction_bottom_at": "Γ", "least_direct_gap_eV": 2.27, "least_direct_gap_at": "Γ", "band_gap_with_spin_orbit_eV": 2.14, "least_direct_gap_with_spin_orbit_eV": 2.28}, "ground_state": {"method": "r²SCAN", "program": "dft", "energy_above_hull_meV_per_atom": 38, "band_gap_eV": 1.26, "band_gap_with_spin_orbit_eV": 1.23, "magnetic_order": "none"}, "run_times": {"this_property": ["HSE06 single point with band energies, 2 runs (10 atoms): 19 s (3×3×3 k-mesh, bands at 2 k-points) and 60 s (100 k-points, bands at 4 k-points) on 16 vCPUs (Intel Xeon).", "HSE06+SOC single point with band energies (10 atoms, 3×3×3 k-mesh, bands at 2 k-points): 3.0 min on 32 vCPUs (Intel Xeon).", "Together these used 2.0 vCPU-hours."]}}